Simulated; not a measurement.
{"formula": "Ba3Ta2MoO9", "space_group": "P-3m1", "property": "band gap", "method": {"name": "HSE06, without phonons or spin–orbit coupling", "program": "dft", "known_error": "In our tests HSE06 and r²SCAN disagreed on which magnets are half-metals, as on Co₂MnSi and Co₂FeSi, and we have no test of one spin's gap against measurement."}, "notes": ["HSE06 exaggerates a metal's splitting of the spins, and can make a half-metal of one that really has no such gap, or no moments.", "The calculation keeps the crystal's symmetry, so it could miss a gap that needs orbitals or charges to order, or atoms to pair.", "Spin–orbit coupling, which is left out, can open a gap in a partly filled 4d or 5d shell.", "An atomic sphere holds only a third to three quarters of a 4d or 5d ion's spin.", "The remaining notes are on the crystal's structure and ground state.", "r²SCAN+U can choose the wrong magnetic order, or give one to a crystal that really has none."], "caution": "The crystal's structure or ground state is in some doubt; see the notes after the results.", "values": {"band_gap_eV": 0.0, "gap_of_one_spin_eV": 2.27, "sizes_of_the_largest_moments_within_atomic_spheres_μB": {"Mo": 1.47, "Ta": 0.1}}, "structure": {"cell": {"a": 5.806, "c": 7.126}, "sites": [["Ba", "1a", 0, 0, 0], ["Ba", "2d", "1/3", "2/3", 0.3382], ["Ta", "2d", "1/3", "2/3", 0.8316], ["Mo", "1b", 0, 0, 0.5], ["O", "3e", 0.5, 0, 0], ["O", "6i", 0.1713, 0.8287, 0.6749]], "relaxed_in": "r²SCAN+U (U = 2.7 eV on Mo)", "starting_structure": "a calculated one from the Alexandria database"}, "ground_state": {"method": "r²SCAN+U", "program": "dft", "energy_above_hull_meV_per_atom": 54, "band_gap_eV": 0.0, "band_gap_with_spin_orbit_eV": 0.0, "magnetic_order": "ferromagnetic"}, "notes_on_the_results": {"notes": ["It is a half-metal in HSE06: the majority spin has a gap of 2.27 eV, with the Fermi level about 1.7 eV above the gap's lower edge.", "In r²SCAN+U it is a half-metal too.", "The remaining notes are on the crystal's structure and ground state.", "The lowest calculated mixture of competing phases rests on the fitted energy of Mo, with which that metal's compounds are usually off by 0.1 eV for each of its atoms, and seldom by over 0.3. Alloys and other metal-rich compounds of Mo are left out in r²SCAN+U, and one of them might lower the mixture.", "The Mo ions lie on a symmetry axis and, by a rough count from the net moment, may have their d level partly filled, and no run started from a Jahn–Teller distortion that alternates from ion to ion. So r²SCAN+U could have missed a gap that needs such a distortion, or an order of the orbitals or charges.", "The ground state's Fermi level lies about 0.8 eV above a gap of about 1.3 eV, with 1 electron between them for every 15 atoms.", "The crystal comes out as a metal with its U, which suits insulators: a U favours moments, and an order of charges or orbitals that would open a gap can be missed."]}, "run_times": {"this_property": ["HSE06 single point with band energies, 2 runs (15 atoms, 100 k-points, bands at 6 k-points, spin-polarised): 4.9 to 5.1 min each on 16 vCPUs (AMD EPYC).", "PBEsol+U single point, 2 runs (15 atoms, 18 k-points, spin-polarised): 9 s each on 4 vCPUs (AMD EPYC).", "PBEsol+U search for the lowest filling of the orbitals (15 atoms, 18 k-points, spin-polarised, light settings): 40 s on 4 vCPUs (AMD EPYC).", "Together these used 2.7 vCPU-hours."]}}